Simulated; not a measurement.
{"formula": "C7H6Cl2N2S", "space_group": "P-1", "property": "band gap", "method": {"name": "HSE06, without phonons or spin–orbit coupling, but for the values that name the coupling", "program": "dft", "known_error": "In our tests on crystals of molecules or rare-gas atoms, HSE06's gap was 2 to 4.6 eV narrower than our G₀W₀'s and 3.8 narrower than one measured band gap, though 0.3 above one edge of absorption."}, "notes": ["HSE06's band edges were sought on its k-mesh, at points where the ground state's bands lie at or near their edges, and where its own levels pointed to a narrower gap. So a place that symmetry doesn't fix is usually taken from those bands, and is only rough.", "Coordinates of k are in the reciprocal axes of the conventional cell."], "values": {"band_gap_eV": 4.17, "gap_type": "indirect", "valence_top_at": "zone-boundary point k = (0, 0.5, 0)", "conduction_bottom_at": "near k = (0.43, −0.2, 0.2)", "least_direct_gap_eV": 4.28, "least_direct_gap_at": "near k = (0.5, 0.07, −0.32)", "band_gap_with_spin_orbit_eV": 4.17}, "structure": {"cell": {"a": 5.628, "b": 8.439, "c": 9.503, "alpha": 106.07, "beta": 97.28, "gamma": 92.86}, "sites": [["C", "2i", 0.048, 0.4341, 0.259], ["C", "2i", 0.1051, 0.8037, 0.0101], ["C", "2i", 0.1053, 0.2994, 0.0087], ["C", "2i", 0.1601, 0.6701, 0.7592], ["C", "2i", 0.1798, 0.4189, 0.1431], ["C", "2i", 0.2381, 0.7882, 0.8943], ["C", "2i", 0.3665, 0.7704, 0.5834], ["H", "2i", 0.1066, 0.5272, 0.3634], ["H", "2i", 0.1281, 0.9268, 0.6787], ["H", "2i", 0.3171, 1.0065, 0.5783], ["H", "2i", 0.3417, 0.4998, 0.1564], ["H", "2i", 0.3603, 0.5361, 0.6019], ["H", "2i", 0.4033, 0.8665, 0.9095], ["N", "2i", 0.2584, 0.9097, 0.6133], ["N", "2i", 0.3004, 0.6505, 0.643], ["S", "2i", 0.4173, 0.2593, 0.5294], ["Cl", "2i", 0.2074, 0.9491, 0.1776], ["Cl", "2i", 0.2747, 0.2796, 0.8668]], "relaxed_in": "r²SCAN+rVV10", "starting_structure": "a measured one from the Crystallography Open Database"}, "ground_state": {"method": "r²SCAN+rVV10", "program": "dft", "energy_above_hull_meV_per_atom": 264, "band_gap_eV": 3.36, "magnetic_order": "none"}, "notes_on_the_results": {"notes": ["Spin–orbit coupling doesn't change the gap in r²SCAN on this structure, and so is taken not to change HSE06's.", "The remaining notes are on the crystal's structure and ground state.", "Its volume ends 6% smaller than in the measured structure from which it began. The calculation leaves out thermal and zero-point expansion."]}, "run_times": {"this_property": ["HSE06 single point with band energies (36 atoms, 12 k-points, bands at 8 k-points): 24 s on 16 vCPUs (AMD EPYC).", "r²SCAN single point, 2 runs (36 atoms): 6 s (24 k-points) and 14 s (96 k-points) on 16 vCPUs (AMD EPYC).", "r²SCAN single point with band energies, 3 runs (36 atoms, 24 k-points): from 7 s (bands at 15 k-points) to 16 s (bands at 114 k-points) on 16 vCPUs (AMD EPYC), summing to 33 s.", "r²SCAN+SOC single point with band energies (36 atoms, 24 k-points, with a search for the band edges over many further k-points): 21 s on 16 vCPUs (AMD EPYC).", "Together these used 26 vCPU-minutes.", "Of these, the runs added for a study of the band edges with spin–orbit coupling (methods run: r²SCAN, r²SCAN+SOC) used 20 vCPU-minutes.", "A calculation may also rest on runs that weren't added for it."]}}